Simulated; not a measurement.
{"material": "amorphous SiO₂/largely crystalline HfO₂ with an oxide layer of 50% Ta and 50% W, at 3.6×10¹⁴ cations/cm²", "family": "thinner and thicker dipole layers between amorphous silica and largely crystalline hafnia", "design": {"dopant": "W", "codopant": "Ta", "share": 50, "cations": 4}, "added_cations_1e14_per_cm2": {"Ta": 1.81, "W": 1.81}, "method": "Learned potentials made this structure. NEP89 quenched the two films, and PET-MAD relaxed them, and then, with every mass set to 25 u, melted the middle of the stack at 5000 K, held it at 3200 K for 4.5 ps, cooled it to 1400 K in 9 ps and then to 100 K, and relaxed it. r²SCAN at 500 eV (PAW, Γ point, dipole correction) then relaxed it for up to 12 steps, towards 0.12 eV/Å. Atoms tagged 0 stayed where the potentials put them, and those tagged 2 moved as one body. The undoped stacks' and crystalline oxides' values were calculated beforehand in the DFT code, with the same PAW files. A threshold shift is the vacuum step of a blank, which is the same stack with a layer of HfO₂, less this stack's. The blank's layer has as many cations as this one. What HSE06 adds to the blank is taken from a blank with eight. No cell was tested for whether bonds still join the silica to the hafnia.", "check_against_measurements": "At this dose the method failed its check. With La, Al and Y, mean shifts from the blank were 0.165 V off, where predicting no shift gives 0.166, though the three came out in the measured order. From the stack with no layer, which wasn't the check's zero, they were 0.05 V off. The measured values were interpolated or scaled from other doses, and the other elements and quantities are unchecked at this one. Measured with Ta alone, in other stacks: about +0.1 V from a cap of unknown dose (Sato et al., VLSI Symposium 2008). No measured shift was compared for W.", "limits": "There is no silicon channel, gate metal or fixed charge, and the layer was put at the interface by hand. The potentials have no explicit long-range electrostatics. PET-MAD's energies favour large dipoles more than r²SCAN's do, so it probably exaggerates differences between layers. The slab's free faces can set its gap. The melt's height is fixed by an assumed volume for each oxide, which the added thickness mostly repeats.", "note": "This is one small glass. Its step scatters from glass to glass by 0.6 to 1.2 V, depending on the layer, so only the mean of many is a prediction. A state's shares are as the DFT code divides it among the atoms, and another division would give other shares.", "zero_of_the_shifts": "The blank only adds HfO₂ to HfO₂, which should shift nothing, yet its vacuum step lies 0.21 ± 0.05 V from that of the stack with no layer, for an unknown cause. So the zero of these shifts is unsure by about that much, and those from the blank were mostly more negative than the measured ones. This layer's mean shift is negative from the blank and positive from the stack with no layer, so the calculation doesn't show which way it moves a threshold.", "threshold_shift_of_all_cells_V": {"mean": -0.165, "standard_error": 0.078, "cells": 126, "mean_from_the_stack_with_no_layer": 0.047}, "r2SCAN": {"vacuum_step_hafnia_less_silica_eV": -2.011, "slab_gap_eV": 3.739, "highest_filled_state_shares": {"O": 0.95, "Si": 0.0, "Hf": 0.05, "Ta": 0.0, "W": 0.0}, "lowest_empty_state_shares": {"O": 0.39, "Si": 0.0, "Hf": 0.07, "Ta": 0.02, "W": 0.51}, "threshold_shift_V": -0.305, "largest_force_left_eV_per_angstrom": 0.133, "dopants": {"Ta": {"effective_coordination_number": 4.65, "oxygen_bond_angstrom": 1.908, "share_of_its_oxygens_on_Si": 0.5, "share_of_its_oxygens_on_Hf": 0.4}, "W": {"effective_coordination_number": 4.44, "oxygen_bond_angstrom": 1.828, "share_of_its_oxygens_on_Si": 0.22, "share_of_its_oxygens_on_Hf": 0.67}}, "Si_O_Si_bridges": 44, "oxygens_on_one_Si": 8, "O_O_bonds": 0}, "structure_from_the_learned_potentials": {"cell_angstrom": [10.5, 10.5, 29.0], "elements": "O O Si O Si O O O O O Si Si O O O O O O O Si O O Si O O O O O Si O O O O Si O Si O Si O O Si O O O Si O O O Si O Si Si Si Si Si O O O O O O O O O Si Si Si Si O Si O Si Hf O O O Hf Hf O O O O O O Hf Hf O O O O O O O O O O O O O O O Hf Hf O O Hf Hf O O Hf Hf O O O Hf O O Hf Hf Hf O Hf O O O O O Hf O O Hf Hf O Hf O O O O Hf Hf O O Hf Hf O O Ta O O O Ta O W O W O O O O", "tags": "000100110111100000111011001101010000010101100100101111111100111110000000112212212121222121111221222222112111122221221122112121122211211112121112111111111111111", "positions_angstrom": [[3.497, 2.172, 6.511], [4.709, 10.22, 8.838], [0.591, 2.062, 8.873], [7.439, 2.565, 9.524], [2.102, 1.363, 6.521], [1.678, 7.81, 5.413], [9.581, 0.923, 13.51], [4.77, 2.221, 13.298], [9.574, 1.588, 8.529], [8.698, 0.621, 10.814], [6.944, 4.014, 9.977], [9.422, 5.325, 11.598], [5.617, 3.87, 10.884], [1.025, 2.388, 5.856], [9.637, 4.157, 6.604], [4.038, 8.484, 6.065], [7.383, 0.137, 8.48], [5.687, 0.768, 6.671], [4.6, 7.679, 11.133], [4.196, 4.514, 11.279], [10.243, 6.032, 10.404], [10.448, 8.305, 9.146], [4.55, 1.004, 9.788], [8.1, 4.651, 10.924], [1.365, 6.654, 7.794], [8.922, 6.267, 8.224], [8.173, 7.687, 10.409], [2.287, 7.78, 10.07], [2.509, 8.99, 6.171], [8.354, 9.22, 12.572], [2.26, 10.498, 5.646], [3.07, 1.003, 10.361], [4.19, 7.248, 8.442], [8.236, 1.189, 9.348], [9.948, 6.637, 5.878], [6.011, 10.142, 7.812], [7.526, 5.428, 6.184], [3.72, 7.052, 9.952], [5.747, 3.474, 6.586], [4.271, 7.762, 13.843], [4.978, 2.168, 7.125], [8.976, 6.543, 12.602], [10.386, 4.284, 12.362], [4.911, 2.234, 8.768], [9.001, 5.64, 6.733], [6.562, 7.277, 12.619], [5.216, 6.1, 6.546], [1.629, 1.094, 8.069], [0.395, 4.244, 13.906], [0.963, 3.523, 8.233], [4.962, 7.045, 12.593], [9.414, 7.109, 9.506], [5.635, 1.01, 12.664], [2.226, 2.009, 11.282], [7.993, 7.73, 12.052], [3.625, 5.454, 10.106], [4.491, 5.466, 12.573], [0.829, 2.145, 10.474], [6.573, 4.87, 8.639], [2.074, 9.091, 7.724], [9.895, 3.235, 14.698], [5.541, 0.921, 11.048], [1.951, 3.814, 14.068], [2.127, 1.4, 12.767], [8.519, 0.335, 12.407], [6.244, 4.941, 7.032], [4.938, 7.596, 7.074], [1.471, 7.997, 8.719], [6.199, 8.6, 7.346], [1.042, 6.544, 6.194], [1.518, 5.007, 5.911], [0.704, 3.779, 6.63], [10.204, 8.866, 19.528], [4.677, 4.84, 19.963], [6.311, 6.525, 21.772], [9.811, 4.002, 21.582], [6.432, 3.734, 19.367], [8.06, 5.41, 22.064], [8.056, 9.289, 23.518], [8.236, 0.291, 19.986], [6.311, 4.0, 21.58], [4.059, 8.004, 16.499], [2.81, 6.524, 21.773], [8.517, 7.855, 19.117], [4.56, 5.41, 22.064], [1.059, 0.162, 22.05], [8.063, 6.85, 23.584], [8.368, 2.894, 19.285], [9.81, 1.281, 21.764], [0.532, 2.919, 19.114], [5.177, 10.157, 13.402], [0.23, 5.653, 14.622], [5.981, 4.368, 17.56], [4.558, 9.29, 23.522], [4.56, 6.849, 23.587], [1.051, 5.293, 19.969], [6.307, 9.253, 21.568], [4.558, 4.036, 23.533], [9.81, 6.527, 21.762], [4.558, 1.594, 23.578], [9.81, 9.256, 21.566], [6.311, 7.999, 23.154], [6.01, 3.908, 15.68], [5.861, 1.949, 18.576], [2.81, 9.25, 21.568], [9.13, 5.704, 15.753], [9.781, 4.461, 19.323], [0.699, 0.15, 19.931], [7.216, 1.179, 12.917], [1.059, 5.41, 22.063], [9.81, 7.998, 23.149], [1.061, 4.036, 23.535], [1.06, 1.593, 23.581], [2.268, 1.231, 15.547], [2.81, 7.999, 23.155], [2.809, 1.277, 21.762], [6.691, 8.527, 15.448], [3.536, 1.268, 17.138], [9.81, 2.743, 23.162], [6.31, 2.743, 23.16], [3.178, 2.66, 18.49], [2.763, 4.27, 19.406], [8.059, 4.036, 23.536], [4.763, 5.612, 15.593], [2.808, 4.0, 21.579], [4.879, 0.128, 16.125], [4.478, 10.439, 20.034], [4.558, 0.161, 22.048], [1.055, 6.849, 23.584], [6.31, 1.277, 21.766], [9.821, 1.365, 18.899], [6.647, 7.324, 19.473], [8.06, 1.594, 23.582], [3.096, 8.931, 19.414], [3.194, 5.594, 17.875], [9.548, 4.93, 17.478], [7.739, 5.419, 19.896], [1.058, 9.289, 23.52], [8.128, 8.93, 16.941], [8.06, 0.164, 22.049], [6.551, 9.235, 18.307], [6.416, 6.759, 17.604], [6.312, 0.294, 19.419], [2.81, 2.743, 23.158], [9.802, 1.766, 16.838], [4.22, 2.863, 15.714], [5.064, 9.127, 15.017], [9.222, 7.55, 16.247], [9.638, 9.957, 17.938], [2.811, 10.155, 17.953], [3.02, 2.301, 14.25], [8.431, 10.437, 15.633], [8.977, 1.616, 15.249], [4.582, 7.584, 19.229], [4.612, 6.444, 17.148], [7.425, 5.073, 15.004], [1.379, 7.956, 19.319], [7.382, 2.381, 15.495], [3.043, 3.406, 11.468]]}, "structure_after_r2SCAN": {"cell_angstrom": [10.5, 10.5, 29.0], "elements": "O O Si O Si O O O O O Si Si O O O O O O O Si O O Si O O O O O Si O O O O Si O Si O Si O O Si O O O Si O O O Si O Si Si Si Si Si O O O O O O O O O Si Si Si Si O Si O Si Hf O O O Hf Hf O O O O O O Hf Hf O O O O O O O O O O O O O O O Hf Hf O O Hf Hf O O Hf Hf O O O Hf O O Hf Hf Hf O Hf O O O O O Hf O O Hf Hf O Hf O O O O Hf Hf O O Hf Hf O O Ta O O O Ta O W O W O O O O", "tags": "000100110111100000111011001101010000010101100100101111111100111110000000112212212121222121111221222222112111122221221122112121122211211112121112111111111111111", "positions_angstrom": [[3.497, 2.172, 6.511], [4.709, 10.22, 8.838], [0.591, 2.062, 8.873], [7.425, 2.552, 9.516], [2.102, 1.363, 6.521], [1.678, 7.81, 5.413], [9.522, 0.943, 13.46], [4.812, 2.333, 13.42], [9.574, 1.588, 8.529], [8.644, 0.61, 10.823], [6.946, 4.005, 9.97], [9.428, 5.287, 11.613], [5.625, 3.859, 10.88], [1.025, 2.388, 5.856], [9.637, 4.157, 6.604], [4.038, 8.484, 6.065], [7.383, 0.137, 8.48], [5.687, 0.768, 6.671], [4.632, 7.633, 11.086], [4.199, 4.488, 11.277], [10.253, 6.008, 10.423], [10.448, 8.305, 9.146], [4.521, 1.008, 9.783], [8.118, 4.612, 10.916], [1.365, 6.654, 7.794], [8.922, 6.267, 8.224], [8.176, 7.64, 10.411], [2.285, 7.755, 10.068], [2.509, 8.99, 6.171], [8.416, 9.156, 12.562], [2.26, 10.498, 5.646], [3.02, 1.015, 10.294], [4.19, 7.248, 8.442], [8.236, 1.189, 9.348], [9.948, 6.637, 5.878], [6.011, 10.142, 7.812], [7.526, 5.428, 6.184], [3.71, 7.017, 9.936], [5.747, 3.474, 6.586], [4.145, 7.717, 13.738], [4.978, 2.168, 7.125], [8.953, 6.49, 12.615], [10.363, 4.259, 12.437], [4.911, 2.234, 8.768], [9.001, 5.64, 6.733], [6.547, 7.288, 12.625], [5.216, 6.1, 6.546], [1.629, 1.094, 8.069], [0.301, 4.178, 14.003], [0.963, 3.523, 8.233], [4.957, 7.013, 12.553], [9.431, 7.088, 9.512], [5.514, 1.024, 12.741], [2.215, 2.0, 11.267], [7.995, 7.682, 12.049], [3.611, 5.42, 10.104], [4.512, 5.434, 12.568], [0.81, 2.168, 10.479], [6.573, 4.87, 8.639], [2.074, 9.091, 7.724], [9.741, 3.198, 14.779], [5.413, 0.948, 11.124], [1.828, 3.657, 14.193], [2.15, 1.335, 12.731], [8.468, 0.27, 12.399], [6.244, 4.941, 7.032], [4.938, 7.596, 7.074], [1.471, 7.997, 8.719], [6.199, 8.6, 7.346], [1.042, 6.544, 6.194], [1.518, 5.007, 5.911], [0.704, 3.779, 6.63], [9.761, 8.598, 19.566], [4.379, 4.65, 19.939], [5.96, 6.244, 21.815], [9.46, 3.721, 21.625], [6.129, 3.389, 19.328], [7.709, 5.129, 22.107], [7.705, 9.008, 23.56], [7.882, -0.005, 20.032], [5.959, 3.72, 21.623], [3.647, 7.902, 16.365], [2.459, 6.244, 21.816], [8.087, 7.523, 19.622], [4.208, 5.13, 22.107], [0.708, -0.118, 22.092], [7.712, 6.569, 23.627], [8.053, 2.571, 19.333], [9.458, 1.001, 21.807], [0.202, 2.64, 19.186], [4.815, 10.292, 13.536], [0.12, 5.573, 14.753], [6.14, 3.848, 17.471], [4.206, 9.009, 23.564], [4.209, 6.568, 23.63], [0.696, 5.04, 20.019], [5.956, 8.972, 21.611], [4.207, 3.755, 23.576], [9.459, 6.247, 21.805], [4.207, 1.313, 23.621], [9.459, 8.975, 21.609], [5.96, 7.719, 23.197], [5.838, 3.767, 15.585], [5.469, 1.562, 18.657], [2.459, 8.97, 21.61], [8.959, 5.486, 15.824], [9.443, 4.176, 19.388], [0.356, -0.15, 19.97], [7.103, 0.958, 12.964], [0.708, 5.129, 22.106], [9.459, 7.717, 23.192], [0.71, 3.756, 23.578], [0.708, 1.313, 23.623], [2.228, 0.985, 15.506], [2.459, 7.718, 23.198], [2.458, 0.996, 21.805], [6.385, 8.387, 15.304], [3.394, 1.101, 17.209], [9.459, 2.463, 23.205], [5.958, 2.462, 23.203], [2.886, 2.523, 18.501], [2.44, 4.102, 19.429], [7.707, 3.755, 23.579], [4.486, 5.382, 15.779], [2.457, 3.72, 21.622], [4.79, -0.091, 16.346], [4.148, 10.122, 20.08], [4.207, -0.12, 22.091], [0.704, 6.568, 23.627], [5.958, 0.996, 21.809], [9.502, 1.107, 18.937], [6.261, 6.932, 19.544], [7.708, 1.313, 23.625], [2.63, 8.788, 19.424], [2.73, 5.456, 17.876], [9.3, 4.675, 17.543], [7.385, 5.062, 19.93], [0.707, 9.008, 23.563], [7.803, 8.861, 16.738], [7.708, -0.117, 22.092], [6.356, 8.868, 18.229], [5.904, 6.319, 17.724], [5.98, -0.132, 19.409], [2.458, 2.462, 23.201], [9.58, 1.551, 16.861], [4.071, 2.664, 15.83], [4.752, 9.055, 15.024], [8.819, 7.297, 16.486], [9.208, 9.705, 17.975], [2.485, 10.033, 17.963], [2.948, 2.165, 14.296], [8.333, 10.269, 15.433], [8.85, 1.504, 15.221], [4.13, 7.444, 19.121], [4.119, 6.391, 17.198], [7.263, 4.967, 14.993], [0.96, 7.732, 19.308], [7.247, 2.221, 15.409], [3.053, 3.378, 11.499]]}, "run_times": ["melt and quench of 2 cells with the learned potential PET-MAD, 64 runs (159 atoms): 2,509 to 5,052 s each on 4 vCPUs (AMD EPYC, Intel Xeon).", "r²SCAN relaxation, 128 runs (159 atoms): 104 to 680 s each on 16 vCPUs (AMD EPYC, Intel Xeon).", "HSE06 single point, 4 runs (159 atoms): 399 to 726 s each on 16 vCPUs (AMD EPYC)."]}